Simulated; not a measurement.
{"formula": "NaMnO2", "space_group": "C2/m", "property": "phonon spectrum", "method": {"name": "harmonic phonons by finite displacements in r²SCAN+U", "program": "The DFT code for the forces and phonopy 4.13 for the interpolation, with our own scripts for the force constants and sums", "known_error": "In our tests of r²SCAN on magnetic insulators, mostly with a U, the highest optical frequency at Γ, without any longitudinal shift, was typically 1% from the measured one and at worst 35% (17 crystals), and the entropy, which lacks the spins' part, up to 22% too low (4)."}, "notes": ["The force constants are from frozen waves at 20 distinct wavevectors, on a superlattice that is at least 11 Å across.", "Its magnetic state has less symmetry than its space group, as has any distortion that comes with it, which can split modes, and where it makes two kinds of one named point, the softer is listed.", "The LO–TO splitting is from Born charges and ε∞ found by perturbation theory with PBEsol+U, on the crystal as relaxed in PBEsol+U, with a U of 3.9 eV on Mn, so the longitudinal modes and the highest frequency are less sure than the rest.", "The optical frequencies at Γ are without the shift of the longitudinal modes.", "The sums over the modes are given whether or not the crystal survives to each temperature, and leave out anharmonicity, thermal expansion and the spins' part.", "An instability between the calculated wavevectors could be missed, as could a weak one to a uniform strain.", "The Debye temperature is that of a Debye spectrum with the same mean frequency, and can lie far from the usual one, which rests on the sound waves.", "The dispersion's lines are in the reciprocal axes of the conventional cell, and run from Γ up to the wave that doubles the primitive cell. A point with * is interpolated, which is least sure for the lowest branches, and can make a real mode imaginary. At ζ = 0 the longitudinal modes have their shift for that direction. The moments make some equivalent directions unlike. Each line is only one of those, and its indices don't say which.", "Wavevectors q are in the reciprocal axes of the conventional cell.", "The remaining notes are on the crystal's structure and ground state.", "In our tests on oxides, the gap in r²SCAN with a U missed measured ones by 0.5 eV on average, and was about as often too wide as too narrow.", "r²SCAN+U can choose the wrong magnetic order, or give one to a crystal that really has none."], "structure": {"cell": {"a": 5.675, "b": 2.867, "c": 5.774, "beta": 113.26}, "sites": [["Na", "2a", 0, 0, 0], ["Mn", "2d", 0, 0.5, 0.5], ["O", "4i", 0.2059, 0, 0.7061]], "relaxed_in": "r²SCAN+U (U = 1.7 eV on Mn)", "starting_structure": "a measured one from the Crystallography Open Database"}, "values": {"has_imaginary_modes": false, "highest_frequency_cm-1": 692, "optical_frequencies_at_gamma_cm-1": [177, 187, 240, 269, 305, 423, 479, 593, 597], "highest_longitudinal_frequency_at_gamma_cm-1": 692, "frequencies_at_zone_boundary_cm-1": {"q = (0, 0, 1/2)": [88, 91, 148, 160, 161, 257, 260, 315, 425, 479, 606, 667], "q = (1, 0, 0)": [136, 148, 170, 194, 252, 267, 302, 407, 416, 503, 598, 602], "q = (1/2, 1/2, 1/2)": [140, 180, 232, 251, 264, 282, 297, 382, 439, 512, 570, 595], "q = (1, 0, 1/2)": [148, 163, 175, 225, 239, 267, 313, 398, 424, 499, 595, 596], "q = (1/2, 1/2, 0)": [148, 176, 239, 267, 275, 280, 285, 373, 450, 520, 554, 594]}, "dispersion_cm-1": {"(ζ, 0, 0)": {"ζ = 0": [0, 0, 0, 178, 187, 269, 272, 388, 423, 479, 593, 663], "ζ = 1/4*": [56, 66, 97, 180, 182, 261, 297, 380, 423, 483, 591, 661], "ζ = 1/2": [105, 128, 163, 171, 217, 254, 291, 393, 423, 490, 584, 652], "ζ = 3/4*": [132, 152, 176, 181, 249, 263, 284, 407, 419, 498, 580, 631], "ζ = 1": [136, 148, 170, 194, 252, 267, 302, 407, 416, 503, 598, 602]}, "(0, ζ, 0)": {"ζ = 0": [0, 0, 0, 177, 189, 240, 269, 305, 423, 593, 597, 692], "ζ = 1/4*": [105, 141, 169, 219, 239, 262, 281, 284, 474, 526, 567, 678], "ζ = 1/2": [153, 195, 236, 269, 270, 289, 290, 374, 437, 516, 553, 606], "ζ = 3/4*": [140, 200, 229, 238, 272, 279, 302, 370, 466, 531, 558, 581], "ζ = 1": [136, 148, 170, 194, 252, 267, 302, 407, 416, 503, 598, 602]}, "(0, 0, ζ)": {"ζ = 0": [0, 0, 0, 177, 187, 263, 269, 354, 423, 479, 593, 661], "ζ = 1/8*": [28, 30, 52, 174, 184, 262, 270, 348, 424, 479, 595, 662], "ζ = 1/4*": [55, 58, 102, 166, 176, 259, 270, 334, 424, 479, 600, 664], "ζ = 3/8*": [78, 81, 142, 155, 166, 258, 266, 320, 425, 479, 604, 666], "ζ = 1/2": [88, 91, 148, 160, 161, 257, 260, 315, 425, 479, 606, 667]}}, "density_of_states": {"bin_width_cm-1": 40, "percent_of_modes": [0, 1, 3, 9, 10, 10, 15, 11, 4, 3, 3, 5, 6, 7, 8, 4, 2, 0]}, "mean_frequency_cm-1": 337, "mean_frequency_by_element_cm-1": {"Na": 229, "Mn": 273, "O": 422}, "debye_temperature_of_the_mean_frequency_K": 646, "widest_gap_cm-1": 0, "zero_point_energy_meV_per_atom": 62.6, "vibrational_free_energy_meV_per_atom": {"50 K": 63, "100 K": 61, "200 K": 54, "298 K": 38, "600 K": -47, "1000 K": -216}, "vibrational_entropy_J_per_K_mol_atoms": {"50 K": 0.6, "100 K": 3.7, "200 K": 11.8, "298 K": 18.9, "600 K": 34.2, "1000 K": 46.4}, "isochoric_heat_capacity_J_per_K_mol_atoms": {"50 K": 1.9, "100 K": 7.6, "200 K": 15.8, "298 K": 19.7, "600 K": 23.4, "1000 K": 24.4}, "isochoric_specific_heat_at_298_K_J_per_g_K": 0.717, "mean_on_site_force_constant_N_per_m": {"Na": 75, "Mn": 320, "O": 189}, "rms_displacement_along_one_axis_at_298_K_Å": {"Na": 0.091, "Mn": 0.068, "O": 0.078}, "rms_displacement_along_one_axis_at_0_K_Å": {"Na": 0.059, "Mn": 0.039, "O": 0.055}, "rms_displacement_by_axis_at_298_K_Å": {"Na": {"a": 0.097, "b": 0.09, "c": 0.093}, "Mn": {"a": 0.078, "b": 0.055, "c": 0.079}, "O": {"a": 0.089, "b": 0.066, "c": 0.087}}}, "ground_state": {"method": "r²SCAN+U", "program": "dft", "energy_above_hull_meV_per_atom": 0, "magnetic_order": "antiferromagnetic"}, "notes_on_the_results": {"notes": ["The zone's boundary is listed only where a wave doubles the cell. The softest mode there has 74% of its kinetic energy on Mn and 26% on O, and moves the atoms mostly along a. Mn moves furthest.", "The spectrum has no gap wider than 6 cm⁻¹.", "The forces are those of its calculated antiferromagnetic order at 0 K."]}, "run_times": {"this_property": ["r²SCAN+U single point, 142 runs (spin-polarised): from 7 s (8 atoms, 384 k-points) to 52 s (32 atoms, 96 k-points) on 16 vCPUs (AMD EPYC), summing to 57 min.", "PBEsol+U single point, 4 runs (8 atoms, spin-polarised): from 6 s (112 k-points) to 7 s (72 k-points, light settings) on 4 vCPUs (AMD EPYC), summing to 26 s.", "PBEsol+U single point (8 atoms, 468 k-points, spin-polarised): 11 s on 16 vCPUs (AMD EPYC).", "PBEsol+U search for the lowest filling of the orbitals, 2 runs (8 atoms, 40 k-points, spin-polarised, light settings): 3 s each on 4 vCPUs (AMD EPYC).", "PBEsol+U relaxation (8 atoms, 112 k-points, spin-polarised, 5 steps): 8 s on 16 vCPUs (AMD EPYC).", "PBEsol+U single point with band energies, 3 runs (8 atoms, 468 k-points, spin-polarised): from 7 s (bands at 15 k-points) to 13 s (bands at 377 k-points) on 16 vCPUs (AMD EPYC), summing to 31 s.", "PBEsol+U DFPT permittivity and Born charges with their ground state (8 atoms, 192 k-points, further k-points of its own for the field's response, spin-polarised): 24 s on 16 vCPUs (AMD EPYC).", "phonopy, phonon spectrum and thermal properties from given force constants (4 atoms): 3 s on 4 vCPUs (AMD EPYC).", "phonopy, phonon density of states from given force constants (4 atoms): 2 s on 4 vCPUs (AMD EPYC).", "phonopy, phonon dispersion from given force constants (4 atoms): 2 s on 4 vCPUs (AMD EPYC).", "Together these used 16 vCPU-hours."]}}